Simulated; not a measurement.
{"formula": "LaRh2In", "space_group": "P6_3/mmc", "property": "plasma frequency and Fermi velocity", "method": {"name": "r²SCAN", "program": "The DFT code and BoltzTraP2 26.3.1", "known_error": "In our tests on 28 metals, its plasma frequencies missed the measured ones by 13% in the median and were mostly too high, most of all in the magnets Fe and FeSn, at 1.7 and 2.6 times the measured."}, "notes": ["BoltzTraP2 interpolated the bands from 680 irreducible k-points. The sums over the Fermi surface are at 300 K, without spin–orbit coupling. The plasma frequency is Drude's, unscreened. All electrons are taken to have one mean free path λ, which isn't calculated. Correlations that make electrons heavier are left out."], "structure": {"cell": {"a": 4.541, "c": 9.315}, "sites": [["La", "2c", "1/3", "2/3", 0.25], ["Rh", "4f", "1/3", "2/3", 0.582], ["In", "2a", 0, 0, 0]], "relaxed_in": "r²SCAN", "starting_structure": "a calculated one from the Alexandria database"}, "values": {"plasma_frequency_eV": 3.44, "rms_fermi_velocity_1e5_m_per_s": 4.14, "resistivity_times_mean_free_path_1e-16_ohm_m2": 18.3, "lowest_plasma_frequency_eV": 3.14, "highest_plasma_frequency_eV": 3.58, "resistivity_times_mean_free_path_along_best_axis_1e-16_ohm_m2": 17.8, "resistivity_times_mean_free_path_along_worst_axis_1e-16_ohm_m2": 19.4}, "ground_state": {"method": "r²SCAN", "program": "dft", "energy_above_hull_meV_per_atom": 89, "magnetic_order": "none"}, "notes_on_the_results": {"notes": ["The plasma frequency is 3.58 eV in the ab plane and 3.14 along c, with a root mean square of 3.44. On their own k-mesh, these sums have 0.55 states per eV and atom at the Fermi level.", "The resistivity times λ is 17.8 × 10⁻¹⁶ Ω m² in the ab plane and 19.4 along c, with a harmonic mean of 18.3."]}, "run_times": {"this_property": ["r²SCAN single point with band energies, 2 runs (8 atoms, 405 k-points): 18 s (bands at 42 k-points) and 26 s (bands at 108 k-points) on 4 vCPUs (Intel Xeon).", "r²SCAN single point with band energies, 5 runs (8 atoms, 405 k-points): from 8 s to 23 s (both of those: bands at 320 k-points) on 16 vCPUs, summing to 83 s.", "BoltzTraP2, band interpolation and Boltzmann transport, 4 runs (8 atoms, 5 bands): from 3 s (42 irreducible k-points) to 6 s (680 irreducible k-points) on 4 vCPUs (AMD EPYC), summing to 16 s.", "Together these used 26 vCPU-minutes."]}}